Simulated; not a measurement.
{"formula": "PuB6", "space_group": "Pm-3m", "property": "Raman spectrum", "method": {"name": "harmonic modes at Γ, from force constants by displacements in r²SCAN", "program": "The DFT code, with our own scripts for the modes and their symmetries", "known_error": "In our tests on 8 metals, half of 23 measured Raman lines were met within 2.1%, but three were 13 to 15% off."}, "notes": ["Only a few kinds of bond are examined in naming a mode's motion, so it may also stretch others.", "The lines' areas aren't calculated.", "The magnetic order has less symmetry than the atoms, and the modes are averaged over its domains, so any splitting that it causes is left out.", "Scattering by magnons is left out.", "The k-points can move a metal's low modes far: in our tests a denser mesh raised one by half in one metal, and made a large imaginary one real in another.", "The vibrations are calculated without spin–orbit coupling, which can shift them with such heavy atoms.", "We haven't tested the vibrations of any compound of Np, Pu, Am or Cm against measurement.", "The remaining notes are on the crystal's structure and ground state.", "A partly filled 5f shell has several states in r²SCAN, and a calculation can end in one that is up to 0.1 eV per atom above the lowest, with another gap and another ranking of the magnetic orders. In our tests, r²SCAN's volumes for metals with moments on plutonium ran from 6% too small to 10% too large.", "The ground state's moments on plutonium are the spins alone, without the orbital moments that spin–orbit coupling brings. The real moments on plutonium, and their order, may be quite different, and in many such metals they vanish.", "DFT can miss strong correlation in the 5f bands of plutonium, so the real states at the Fermi level may be quite different.", "r²SCAN can give a metal moments that are too large, or that the real one lacks, and can choose the wrong order."], "caution": "Some of these results are doubtful; see the notes after them.", "structure": {"cell": {"a": 4.113}, "sites": [["Pu", "1a", 0, 0, 0], ["B", "6f", 0.1993, 0.5, 0.5]], "relaxed_in": "r²SCAN", "starting_structure": "a measured one from the Crystallography Open Database"}, "values": {"lines_allowed_by_symmetry": 3, "strongest_line_cm-1": null, "strongest_line_percent_of_area": null, "strongest_line_efficiency_1e-9_per_cm_per_sr": null, "total_efficiency_1e-9_per_cm_per_sr": null, "lines": [{"frequency_cm-1": 717, "symmetry": "T2g", "kinetic_energy_and_motion": "B 100%"}, {"frequency_cm-1": 869, "symmetry": "Eg", "kinetic_energy_and_motion": "B 100%; stretches B–B"}, {"frequency_cm-1": 1312, "symmetry": "A1g", "kinetic_energy_and_motion": "B 100%; stretches B–B"}], "optical_modes_by_where_symmetry_allows_them": {"Raman": "A1g + Eg + T2g", "infrared": "2T1u", "neither Raman nor infrared": "T1g + T2u"}}, "ground_state": {"method": "r²SCAN", "program": "dft", "energy_above_hull_meV_per_atom": 0, "magnetic_order": "antiferromagnetic"}, "notes_on_the_results": {"notes": ["In r²SCAN the crystal has no gap, so any laser would be in resonance.", "The forces are far from proportional to the displacements, so these frequencies are rough.", "A separate calculation of its harmonic spectrum, by frozen waves, found no imaginary mode at its own wavevectors.", "The remaining notes are on the crystal's structure and ground state.", "Spin–orbit coupling takes the ground state's density of states at the Fermi level from 0.36 to 0.21 per eV per atom."]}, "run_times": {"this_property": ["r²SCAN finite-difference Γ-point phonons with their ground state (14 atoms, 648 k-points, spin-polarised): 41 min on 16 vCPUs (AMD EPYC)."]}}